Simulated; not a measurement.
{"formula": "CsLiUSe3", "space_group": "Cmcm", "property": "refractive index and optical absorption", "method": {"name": "r²SCAN+rVV10 by independent particles, moved to HSE06's gap, without excitons, local fields, phonons or spin–orbit coupling", "program": "dft", "known_error": "We have no test on magnets, and in our tests on 54 other crystals with direct gaps over 1.2 eV, it missed the refractive index measured below the gap by 3% on average."}, "notes": ["Spin–orbit coupling, which is left out, splits a partly filled f shell, and may change the gap and this spectrum markedly.", "The onsets share the error of HSE06's gap. We have no test on such magnets, and in our tests on four magnetic dioxides of actinides HSE06 missed the measured gap by 0.3 eV on average.", "The remaining notes are on the crystal's structure and ground state.", "A partly filled 5f shell has several states in r²SCAN, and a calculation can end in one that is up to 0.1 eV per atom above the lowest, with another gap and another ranking of the magnetic orders.", "The ground state's moments on uranium are the spins alone, without the orbital moments that spin–orbit coupling brings. The real moments on uranium, and their order, may be quite different, or they may vanish.", "r²SCAN puts the filled 5f levels of uranium too high and the empty ones too low, so the real gap may be much wider than r²SCAN's.", "With spin–orbit coupling a gap in r²SCAN+rVV10 is usually too narrow, so it needn't be nearer the real one than the gap without.", "r²SCAN+rVV10 can choose the wrong magnetic order, or give one to a crystal that really has none."], "caution": "Some of these results are doubtful; see the notes after them.", "structure": {"cell": {"a": 4.275, "b": 15.264, "c": 11.007}, "sites": [["Cs", "4c", 0, 0.2601, 0.25], ["Li", "4c", 0, 0.5399, 0.25], ["U", "4a", 0, 0, 0], ["Se", "4c", 0, 0.9513, 0.25], ["Se", "8f", 0, 0.3812, 0.5483]], "relaxed_in": "r²SCAN+rVV10", "starting_structure": "a calculated one from the Open Quantum Materials Database"}, "values": {"refractive_index_at_long_wavelengths": 2.21, "electronic_permittivity": 4.87, "refractive_index_at_589_nm": 2.33, "refractive_index_at_589_nm_by_polarisation": {"along a": 2.4, "along b": 2.15, "along c": 2.44}, "birefringence_at_long_wavelengths": 0.192, "birefringence_at_589_nm": 0.281, "abbe_number": null, "onset_of_direct_absorption_at_1_per_μm_eV": 2.68, "onset_above_band_gap_eV": 0.12, "onset_of_direct_absorption_at_10_per_μm_eV": 2.77, "direct_absorption_at_589_nm_per_μm": 0, "efficiency_of_an_ideal_solar_cell_0.5_μm_thick_by_direct_absorption_percent": 8.7}, "ground_state": {"method": "r²SCAN+rVV10", "program": "dft", "energy_above_hull_meV_per_atom": 0, "magnetic_order": "antiferromagnetic"}, "notes_on_the_results": {"notes": ["Every transition is moved up by 1.74 eV, which makes the least direct gap 2.58 eV, as in HSE06. The band gap in HSE06 is 2.56 eV, and without phonons nothing is absorbed between the two.", "The transition across r²SCAN+rVV10's least direct gap is forbidden or nearly so: its Kane energy 2|p|²/m is under 0.01 eV. No transition at that point up to 3.0 eV higher has a mean Kane energy of 1 eV.", "Some polarisation reaches 1 per μm at 2.65 eV, and at 2.75 eV all of them do, a spread of 0.10 eV. By axis, it is first reached at 2.69 eV along a, 2.75 eV along b and 2.65 eV along c.", "Up to 10 eV, the mean ε₂, smoothed by 0.1 eV, has peaks of 1.6 at 2.9 eV, 4.9 at 5.4 eV, 5.7 at 7.0 eV and 5.7 at 8.9 eV.", "The mean index rises by 0.1713 from 656 to 486 nm, for an Abbe number of 7.8, which doesn't count, since the crystal absorbs at or near those wavelengths.", "Sunlight (AM1.5G) offers 5.5 mA/cm² above the band gap of 2.56 eV, of which a film 500 nm thick on a mirror, with no reflection at its front, absorbs 4.2. With only the radiative loss of a perfect absorber with that gap, a film's efficiency would be 8.7%. That is as uncertain as the absorption near the edge.", "The shift exceeds the gap that it corrects, so the strength of the absorption near the edge is uncertain. Where that absorption is strong, the index is uncertain too, even at long wavelengths. In a magnet one shift for all transitions is crude, and those within an ion's own shell, which colour many such crystals, are missing. Its magnetic order, with its orbitals, has less symmetry than the given structure, and so adds to any difference between polarisations. Domains, or warmth, would average that part out. With uranium, spin–orbit coupling could lower the edge by anything from almost nothing to about 1.2 eV, and no value from this spectrum is corrected for that. If p, d or f levels of uranium form a band edge, spin–orbit coupling mixes them, which can brighten a weak or forbidden transition, though not one that parity forbids, and can shrink the spread between polarisations. r²SCAN+rVV10 misplaces the f levels of uranium, so the transitions from or to them are unreliable.", "The remaining notes are on the crystal's structure and ground state.", "In its magnetic order, a distortion shifts atoms by up to 0.01 Å, which is averaged out in the structure that is given.", "The ground state's band edges weren't searched for again with spin–orbit coupling, so its gap with that may be too wide."]}, "run_times": {"this_property": ["HSE06 single point with band energies, with its SCF unconverged, 2 runs (24 atoms, 12 k-points, bands at 10 k-points, spin-polarised): 3.5 to 4.8 min each on 32 vCPUs (Intel Xeon).", "PBEsol+U single point, 2 runs (24 atoms, 4 k-points, spin-polarised): 31 s to 5.8 min each on 4 vCPUs (Intel Xeon).", "PBEsol+U search for the lowest filling of the orbitals (24 atoms, 4 k-points, spin-polarised, light settings): 9.9 min on 4 vCPUs (Intel Xeon).", "HSE06 single point with band energies (24 atoms, 12 k-points, bands at 10 k-points, spin-polarised): 15 min on 32 vCPUs (Intel Xeon).", "r²SCAN+rVV10 single point with independent-particle optics, with its SCF unconverged, 3 runs (24 atoms, 144 k-points, spin-polarised): from 12 min to 25 min (both of those: 1 k-point for the optics, 86 empty bands) on 16 vCPUs (Intel Xeon), summing to 50 min.", "r²SCAN+rVV10 single point with independent-particle optics, 2 runs (24 atoms, 144 k-points, spin-polarised): 15 min (1 k-point for the optics, 86 empty bands) and 98 min (174 empty bands, k·p interpolation between the k-points) on 32 vCPUs (Intel Xeon).", "Together these used 87 vCPU-hours."]}}